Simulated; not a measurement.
{"formula": "Ti3Zn2", "space_group": "I4/mmm", "property": "magnetic moments under pressure", "method": {"name": "r²SCAN, from cells of slightly less and more volume with the shape and atoms relaxed, at 0 K", "program": "dft", "known_error": "In our tests of r²SCAN on three strongly magnetic metals, the net moment's fall with pressure was within 12% of the measured one in two of them, but three times too small in YFe₂, and in 29 crystals whose d ln m/d ln V was 1 or more, another meta-GGA found no magnetic order in half, and typically differed by a factor of two in the rest."}, "notes": ["The remaining notes are on the crystal's structure and ground state.", "r²SCAN can give a metal moments that are too large, or that the real one lacks, and can choose the wrong order."], "caution": "Some of these results are doubtful; see the notes after them.", "values": {"log_moment_slope_with_log_volume": null, "hydrostatic_bulk_modulus_GPa": 114}, "structure": {"cell": {"a": 2.869, "c": 19.162}, "sites": [["Ti", "2a", 0, 0, 0], ["Ti", "4e", 0, 0, 0.1984], ["Zn", "4e", 0, 0, 0.4019]], "relaxed_in": "r²SCAN", "starting_structure": "a calculated one from the Open Quantum Materials Database"}, "ground_state": {"method": "r²SCAN", "program": "dft", "energy_above_hull_meV_per_atom": 3, "magnetic_order": "ferromagnetic", "kind_of_order_is_decided_in_this_method": false}, "notes_on_the_results": {"notes": ["With 2% less and more volume (steps of 0.02 in ln V), and the shape and atoms relaxed, in the same magnetic order, the pressure changes by +2.39 and −2.17 GPa, which is a bulk modulus of 114 GPa. Each 1% of volume changes a by 0.53% and c by −0.07%.", "The integral of the spin density's size, which is 0.24 μB per atom, changes by +0.19% when squeezed and by −1.85% when stretched. Those make no single slope, as where the spin state changes. The squeezed side alone gives a d ln m/d ln V of −0.10 and the stretched side −0.93, and neither counts as a result.", "Its elastic constants give a hydrostatic bulk modulus of 105 GPa instead, so the modulus and any slopes are rough.", "The remaining notes are on the crystal's structure and ground state.", "The magnetic order is undecided, since the lowest states are too close to rank with confidence."]}, "run_times": {"this_property": ["r²SCAN relaxation in a fixed cell, 7 runs (5 atoms, 1,152 k-points, spin-polarised): from 10 s (2 steps) to 15 s (3 steps) on 16 vCPUs (AMD EPYC), summing to 90 s."]}}